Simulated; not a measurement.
{"material": "amorphous SiO₂/largely crystalline HfO₂ with an oxide layer of 50% Be and 50% Ce", "family": "dipole layers between amorphous silica and largely crystalline hafnia", "design": {"dopant": "Be", "codopant": "Ce", "share": 50}, "added_cations_1e14_per_cm2": {"Be": 3.63, "Ce": 3.63}, "method": "Learned potentials made this structure. NEP89 quenched the two films, and PET-MAD relaxed them, and then, with every mass set to 25 u, melted the middle of the stack at 5000 K, held it at 3200 K for 4.5 ps, cooled it to 1400 K in 9 ps and then to 100 K, and relaxed it. r²SCAN at 500 eV (PAW, Γ point, dipole correction) then relaxed it for up to 12 steps, towards 0.12 eV/Å. Atoms tagged 0 stayed where the potentials put them, and those tagged 2 moved as one body. The undoped stacks' and crystalline oxides' values were calculated beforehand in the DFT code, with the same PAW files. A threshold shift is the vacuum step of a blank, which is the same stack with a layer of HfO₂, less this stack's.", "check_against_measurements": "This method missed its check: for six elements, differences between mean shifts were 0.32 V off, where 0.25 was allowed and predicting no change gives 0.44. That supports a large change's direction, and not its size. The other quantities are unchecked. No measured shift was compared for Be. No measured shift was compared for Ce.", "limits": "There is no silicon channel, gate metal or fixed charge, and the layer was put at the interface by hand. The potentials have no explicit long-range electrostatics. PET-MAD's energies favour large dipoles more than r²SCAN's do, so it probably exaggerates differences between layers. The slab's free faces can set its gap. The melt's height is fixed by an assumed volume for each oxide, which the added thickness mostly repeats.", "note": "This is one small glass. Its step scatters from glass to glass by 0.6 to 1.2 V, depending on the layer, so only the mean of many is a prediction. A state's shares are as the DFT code divides it among the atoms, and another division would give other shares.", "zero_of_the_shifts": "The blank only adds HfO₂ to HfO₂, which should shift nothing, yet its vacuum step lies 0.26 ± 0.05 V from that of the stack with no layer, for an unknown cause. So the zero of these shifts is unsure by about that much, and those from the blank were mostly more negative than the measured ones.", "threshold_shift_of_all_cells_V": {"mean": -0.338, "standard_error": 0.061, "cells": 125, "mean_from_the_stack_with_no_layer": -0.088}, "r2SCAN": {"vacuum_step_hafnia_less_silica_eV": -1.049, "slab_gap_eV": 1.619, "highest_filled_state_shares": {"Si": 0.0, "O": 0.9, "Hf": 0.03, "Ce": 0.07, "Be": 0.0}, "lowest_empty_state_shares": {"Si": 0.0, "O": 0.03, "Hf": 0.0, "Ce": 0.97, "Be": 0.0}, "threshold_shift_V": -0.868, "largest_force_left_eV_per_angstrom": 0.106, "dopants": {"Be": {"effective_coordination_number": 3.39, "oxygen_bond_angstrom": 1.606, "share_of_its_oxygens_on_Si": 0.5, "share_of_its_oxygens_on_Hf": 0.64}, "Ce": {"effective_coordination_number": 4.68, "oxygen_bond_angstrom": 2.224, "share_of_its_oxygens_on_Si": 0.47, "share_of_its_oxygens_on_Hf": 0.58}}, "Si_O_Si_bridges": 41, "oxygens_on_one_Si": 14, "O_O_bonds": 0}, "structure_from_the_learned_potentials": {"cell_angstrom": [10.5, 10.5, 28.0], "elements": "Si Si O O Si O Si O O O O O Si O O O Si O O O O Si O O Si O O O O O Si O O O O O O Si O O Si O O O Si O O O O O O Si O Si O O O Si O Si Si O Si Si Si Si Si O Si O Si O O O O Hf O Hf O O Hf O O Hf Hf Hf O Hf Hf O Hf O O O O O O O O Hf Hf O O O Hf Hf O Hf O O O O O Hf O O Hf Hf O O O Hf O O O O O Hf O O O Hf Hf O O O O Hf Hf Hf O O O O Ce O Be Ce O O O Be O Be O Ce O Ce Be O O O O O", "tags": "11101100101010010100111100111001100011101110011100100000011110100000011022212222111112112111122221212221221222112112221111211121112221221121212111111111111111111111", "positions_angstrom": [[9.915, 4.726, 14.144], [9.142, 5.323, 9.988], [9.74, 6.87, 9.905], [8.092, 8.083, 7.608], [0.129, 2.781, 8.956], [2.585, 10.374, 14.152], [3.524, 4.917, 7.633], [3.116, 3.634, 6.689], [1.499, 10.148, 9.956], [4.098, 6.416, 5.141], [4.875, 3.751, 11.073], [0.769, 2.7, 5.712], [2.213, 4.561, 13.33], [2.774, 8.664, 6.111], [2.64, 6.227, 7.274], [7.951, 1.542, 9.204], [5.498, 5.743, 5.774], [10.289, 4.164, 9.803], [1.29, 6.825, 5.186], [4.812, 10.078, 5.705], [4.639, 6.492, 10.716], [3.918, 5.029, 10.709], [8.006, 2.315, 11.742], [3.381, 1.211, 10.473], [6.309, 0.128, 5.9], [5.06, 5.32, 7.28], [8.432, 10.272, 11.089], [2.351, 3.039, 13.94], [3.346, 4.68, 9.223], [6.863, 2.955, 7.343], [2.055, 2.389, 6.668], [5.458, 1.924, 9.452], [3.884, 9.04, 10.397], [10.346, 6.828, 7.527], [1.585, 2.335, 8.226], [8.13, 5.674, 8.621], [2.854, 5.58, 14.422], [8.586, 1.342, 10.651], [5.157, 1.649, 12.346], [6.619, 6.899, 5.717], [1.032, 0.279, 13.892], [10.228, 1.614, 10.12], [6.187, 8.673, 11.552], [3.594, 10.123, 8.14], [2.75, 7.057, 5.88], [8.405, 5.21, 11.44], [6.694, 6.371, 13.143], [0.644, 1.303, 15.173], [6.418, 1.572, 5.14], [9.166, 7.465, 5.286], [8.624, 7.794, 11.918], [3.431, 10.082, 6.534], [10.021, 4.987, 5.775], [7.791, 7.989, 6.0], [2.642, 0.963, 6.17], [6.151, 4.342, 5.166], [6.517, 0.387, 7.484], [4.658, 8.017, 11.34], [2.788, 4.912, 11.848], [3.065, 10.261, 9.702], [4.69, 2.094, 10.874], [9.66, 3.036, 7.695], [8.194, 6.383, 12.589], [9.029, 7.041, 8.447], [10.364, 6.546, 5.916], [6.956, 3.012, 5.71], [6.589, 1.735, 8.37], [8.534, 3.008, 5.313], [9.867, 3.431, 6.121], [3.778, 2.294, 16.806], [7.726, 9.132, 11.981], [7.341, 9.453, 5.447], [6.02, 7.336, 22.854], [8.412, 9.085, 20.846], [3.212, 0.335, 22.801], [5.438, 3.708, 17.255], [5.691, 2.086, 21.043], [9.829, 0.332, 21.332], [6.02, 0.336, 22.854], [3.163, 9.087, 20.844], [0.548, 7.083, 17.68], [9.64, 0.426, 19.17], [1.43, 5.15, 17.885], [3.015, 1.895, 18.567], [10.379, 3.872, 17.464], [7.164, 9.085, 22.431], [0.564, 7.15, 15.609], [7.834, 1.951, 18.739], [4.578, 7.336, 21.327], [4.111, 5.481, 17.046], [3.278, 9.055, 18.601], [0.28, 9.371, 14.232], [6.125, 1.75, 17.589], [5.691, 5.585, 21.042], [3.162, 2.087, 20.845], [0.77, 0.332, 22.857], [3.162, 5.589, 20.845], [9.164, 2.202, 17.221], [8.46, 3.836, 22.806], [8.032, 5.616, 18.714], [1.916, 5.583, 22.432], [6.02, 3.837, 22.856], [0.441, 9.084, 21.044], [1.147, 2.378, 17.947], [7.165, 5.585, 22.432], [1.915, 2.083, 22.432], [9.406, 5.702, 17.225], [7.165, 2.084, 22.432], [0.77, 3.834, 22.86], [3.211, 3.835, 22.8], [4.497, 7.223, 19.096], [1.968, 7.407, 19.087], [8.412, 2.087, 20.848], [5.612, 7.27, 17.184], [7.059, 7.878, 15.746], [3.212, 7.336, 22.803], [9.828, 7.333, 21.332], [4.579, 3.836, 21.328], [1.991, 0.083, 18.125], [9.498, 3.965, 19.246], [6.956, 3.774, 18.864], [3.124, 5.68, 18.771], [0.44, 5.583, 21.045], [8.603, 10.109, 16.696], [0.68, 0.788, 12.426], [7.214, 7.572, 18.509], [0.44, 2.084, 21.047], [5.851, 8.165, 14.058], [4.089, 3.772, 19.065], [5.196, 4.123, 15.172], [0.772, 7.333, 22.857], [1.917, 9.082, 22.431], [9.828, 3.833, 21.333], [10.416, 8.983, 17.498], [8.461, 7.336, 22.806], [8.461, 0.334, 22.804], [7.062, 0.033, 19.009], [8.498, 9.129, 18.68], [4.58, 0.337, 21.329], [0.057, 0.598, 17.344], [5.69, 9.086, 21.041], [9.609, 7.291, 19.237], [8.412, 5.588, 20.847], [6.607, 5.479, 17.233], [6.72, 3.3, 13.284], [5.042, 9.846, 14.774], [5.693, 0.186, 18.194], [2.42, 7.954, 14.792], [8.635, 3.777, 14.025], [0.257, 3.999, 15.389], [6.437, 1.836, 14.613], [4.223, 5.416, 15.334], [5.059, 9.276, 17.565], [0.81, 0.568, 10.936], [4.687, 7.054, 15.293], [9.072, 8.538, 15.304], [4.104, 7.96, 12.854], [4.389, 1.252, 14.686], [1.136, 2.756, 14.863], [7.584, 9.377, 13.579], [4.332, 0.409, 19.21], [9.213, 6.224, 13.898], [2.633, 8.167, 16.815], [0.613, 4.789, 13.054]]}, "structure_after_r2SCAN": {"cell_angstrom": [10.5, 10.5, 28.0], "elements": "Si Si O O Si O Si O O O O O Si O O O Si O O O O Si O O Si O O O O O Si O O O O O O Si O O Si O O O Si O O O O O O Si O Si O O O Si O Si Si O Si Si Si Si Si O Si O Si O O O O Hf O Hf O O Hf O O Hf Hf Hf O Hf Hf O Hf O O O O O O O O Hf Hf O O O Hf Hf O Hf O O O O O Hf O O Hf Hf O O O Hf O O O O O Hf O O O Hf Hf O O O O Hf Hf Hf O O O O Ce O Be Ce O O O Be O Be O Ce O Ce Be O O O O O", "tags": "11101100101010010100111100111001100011101110011100100000011110100000011022212222111112112111122221212221221222112112221111211121112221221121212111111111111111111111", "positions_angstrom": [[9.962, 4.686, 14.066], [9.175, 5.304, 9.948], [9.77, 6.853, 9.887], [8.092, 8.083, 7.608], [0.139, 2.775, 8.941], [2.63, 10.268, 13.955], [3.524, 4.917, 7.633], [3.116, 3.634, 6.689], [1.488, 10.096, 9.912], [4.098, 6.416, 5.141], [4.891, 3.731, 11.038], [0.769, 2.7, 5.712], [2.228, 4.5, 13.221], [2.774, 8.664, 6.111], [2.64, 6.227, 7.274], [7.943, 1.563, 9.209], [5.498, 5.743, 5.774], [10.336, 4.163, 9.776], [1.29, 6.825, 5.186], [4.812, 10.078, 5.705], [4.677, 6.465, 10.583], [3.949, 5.009, 10.649], [8.056, 2.252, 11.751], [3.344, 1.207, 10.45], [6.309, 0.128, 5.9], [5.06, 5.32, 7.28], [8.449, 10.216, 10.998], [2.364, 2.958, 13.756], [3.334, 4.627, 9.199], [6.863, 2.955, 7.343], [2.055, 2.389, 6.668], [5.426, 1.896, 9.418], [3.892, 9.041, 10.378], [10.346, 6.828, 7.527], [1.585, 2.335, 8.226], [8.13, 5.674, 8.621], [2.886, 5.482, 14.329], [8.608, 1.308, 10.63], [5.157, 1.618, 12.296], [6.619, 6.899, 5.717], [1.076, 0.185, 13.769], [10.236, 1.589, 10.075], [6.205, 8.612, 11.483], [3.594, 10.123, 8.14], [2.75, 7.057, 5.88], [8.442, 5.141, 11.39], [6.723, 6.265, 13.051], [0.743, 1.201, 15.064], [6.418, 1.572, 5.14], [9.166, 7.465, 5.286], [8.627, 7.734, 11.851], [3.431, 10.082, 6.534], [10.021, 4.987, 5.775], [7.791, 7.989, 6.0], [2.642, 0.963, 6.17], [6.151, 4.342, 5.166], [6.517, 0.387, 7.484], [4.677, 7.969, 11.246], [2.806, 4.929, 11.766], [3.051, 10.249, 9.685], [4.668, 2.076, 10.839], [9.66, 3.036, 7.695], [8.223, 6.316, 12.518], [9.029, 7.041, 8.447], [10.364, 6.546, 5.916], [6.956, 3.012, 5.71], [6.589, 1.735, 8.37], [8.534, 3.008, 5.313], [9.867, 3.431, 6.121], [3.829, 2.183, 16.644], [7.746, 9.081, 11.897], [7.341, 9.453, 5.447], [6.093, 7.209, 22.683], [8.485, 8.958, 20.676], [3.285, 0.208, 22.631], [5.508, 3.588, 17.116], [5.764, 1.959, 20.872], [9.902, 0.205, 21.161], [6.092, 0.209, 22.684], [3.236, 8.96, 20.674], [0.602, 6.948, 17.519], [9.713, 0.303, 19.009], [1.493, 5.028, 17.742], [3.084, 1.775, 18.419], [10.46, 3.738, 17.321], [7.237, 8.958, 22.261], [0.628, 7.034, 15.454], [7.904, 1.825, 18.577], [4.651, 7.209, 21.157], [4.174, 5.362, 16.894], [3.359, 8.941, 18.438], [0.341, 9.268, 14.092], [6.182, 1.632, 17.44], [5.764, 5.458, 20.871], [3.235, 1.96, 20.674], [0.843, 0.205, 22.687], [3.235, 5.462, 20.674], [9.237, 2.081, 17.065], [8.533, 3.71, 22.635], [8.109, 5.486, 18.547], [1.989, 5.456, 22.262], [6.092, 3.71, 22.685], [0.514, 8.957, 20.874], [1.223, 2.25, 17.807], [7.238, 5.458, 22.262], [1.988, 1.956, 22.262], [9.471, 5.562, 17.05], [7.238, 1.958, 22.262], [0.843, 3.707, 22.69], [3.284, 3.708, 22.63], [4.568, 7.101, 18.931], [2.045, 7.294, 18.893], [8.485, 1.96, 20.677], [5.68, 7.143, 17.041], [7.108, 7.777, 15.598], [3.285, 7.209, 22.633], [9.901, 7.206, 21.162], [4.652, 3.71, 21.157], [2.069, -0.04, 17.96], [9.559, 3.842, 19.079], [7.024, 3.651, 18.695], [3.186, 5.559, 18.615], [0.513, 5.456, 20.875], [8.677, 10.019, 16.555], [0.662, 0.745, 12.343], [7.298, 7.446, 18.336], [0.512, 1.957, 20.877], [5.894, 8.076, 13.946], [4.165, 3.646, 18.9], [5.239, 4.033, 15.012], [0.845, 7.206, 22.686], [1.99, 8.955, 22.261], [9.901, 3.706, 21.162], [10.474, 8.854, 17.315], [8.534, 7.209, 22.636], [8.534, 0.207, 22.634], [7.13, -0.093, 18.849], [8.565, 9.004, 18.54], [4.652, 0.21, 21.159], [0.134, 0.476, 17.196], [5.763, 8.959, 20.871], [9.685, 7.159, 19.065], [8.485, 5.461, 20.677], [6.68, 5.356, 17.065], [6.734, 3.28, 13.246], [5.017, 9.696, 14.655], [5.764, 0.062, 18.037], [2.478, 7.866, 14.63], [8.659, 3.772, 13.977], [0.334, 3.893, 15.248], [6.437, 1.756, 14.542], [4.265, 5.324, 15.209], [5.147, 9.155, 17.405], [0.796, 0.538, 10.858], [4.746, 6.93, 15.151], [9.125, 8.457, 15.168], [4.128, 7.836, 12.752], [4.422, 1.139, 14.576], [1.189, 2.657, 14.711], [7.612, 9.328, 13.487], [4.407, 0.289, 19.037], [9.255, 6.186, 13.813], [2.74, 8.086, 16.639], [0.632, 4.764, 12.946]]}, "run_times": ["melt and quench of 2 cells with the learned potential PET-MAD, 64 runs (164 atoms): 2,115 to 5,025 s each on 4 vCPUs (AMD EPYC, Intel Xeon).", "r²SCAN relaxation, 128 runs (164 atoms): 393 to 2,494 s each on 16 vCPUs (AMD EPYC, Intel Xeon).", "HSE06 single point, 4 runs (164 atoms): 397 to 763 s each on 16 vCPUs (AMD EPYC)."]}